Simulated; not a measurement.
{"formula": "SrBi2Nb2O9", "space_group": "Cmc2_1", "property": "Pockels effect", "method": {"name": "r²SCAN perturbation theory for χ⁽²⁾, the Raman tensors, the Born charges and the vibrations at Γ, in a clamped cell at 0 K and at low optical frequency", "program": "The DFT code, with our own scripts for combining those by Veithen, Gonze and Ghosez's formula", "known_error": "In our tests on ten bulk crystals with gaps over 1.5 eV in r²SCAN, a main entry was typically 16% from the measured one and 0.6 to 1.3 times it, but three or four times off against films of AlN and GaN, and other entries were rougher."}, "notes": ["r is in Voigt's notation, with x, y and z along a, b and c. Symmetry gives the entries that aren't listed, and all change sign in the inverted crystal.", "Each largest value is over all polarisations of the light and directions of the field. The field's sense, which isn't given, is the one that makes r positive, and its parts' signs follow that.", "A field E changes the refractive index n by −n³rE/2.", "Where a cation has a lone pair, as Pb, Bi and Sn can, r²SCAN can greatly overstate the polar distortion, as it did in PbTiO₃ and Sn₂P₂S₆.", "The tests that give the known error had no compound of Bi.", "The values leave out spin–orbit coupling."], "structure": {"cell": {"a": 24.981, "b": 5.573, "c": 5.591}, "sites": [["Sr", "4a", 0, 0.25, 0], ["Bi", "8b", 0.1998, 0.2188, 0.078], ["Nb", "8b", 0.0835, 0.2504, 0.4966], ["O", "4a", 0, 0.297, 0.4636], ["O", "8b", 0.0675, 0.0188, 0.7378], ["O", "8b", 0.0847, 0.4754, 0.1987], ["O", "8b", 0.1567, 0.1833, 0.4613], ["O", "8b", 0.2501, 0.479, 0.2829]], "relaxed_in": "r²SCAN", "starting_structure": "a calculated one from the Materials Project"}, "values": {"largest_r_pm_per_V": 24.7, "largest_n3r_pm_per_V": 313, "largest_n3r_over_the_permittivity_along_the_field_pm_per_V": 6.23, "of_the_largest_r": {"light_polarised": "at θ = 38° from z and φ = 90° from x", "field": "at θ = 38° from z and φ = 90° from x", "electrons_part_pm_per_V": 1.45, "ions_part_pm_per_V": 23.2, "clamped_permittivity_along_the_field": 50.3, "vibrations_that_give_most": [{"frequency_cm-1": 207, "part_pm_per_V": 4.05, "kinetic_energy": "74% on O and 18% on Nb"}, {"frequency_cm-1": 224, "part_pm_per_V": 3.41, "kinetic_energy": "75% on O and 17% on Nb"}]}, "r_pm_per_V": {"r33": 21.8, "r23": 15.9, "r42": 15.5, "r51": 13.0, "r13": 5.26}, "electrons_parts_pm_per_V": {"r33": 1.6, "r23": 0.74, "r42": 0.75, "r51": 0.31, "r13": 0.31}, "ions_parts_pm_per_V": {"r33": 20.2, "r23": 15.2, "r42": 14.8, "r51": 12.7, "r13": 4.95}, "refractive_indices_for_light_polarised": {"along a": 2.326, "along b": 2.347, "along c": 2.321}}, "ground_state": {"method": "r²SCAN", "program": "dft", "energy_above_hull_meV_per_atom": 0, "magnetic_order": "none"}, "notes_on_the_results": {"notes": ["The electrons' response keeps r²SCAN's own gap, which is about 2.8 eV on its k-mesh, though a mesh can miss the band edges. The cell is clamped, as above its acoustic resonances, so the part that a piezoelectric strain adds is left out.", "The product n³r is largest for about the same light and field as r.", "The ratio of n³r to the clamped permittivity along the field is largest for about the same light and field as r.", "The remaining notes are on the crystal's structure and ground state.", "Without spin–orbit coupling, a wide gap in r²SCAN of an oxide of Bi is typically within about 10% of the measured edge of absorption."]}, "run_times": {"this_property": ["r²SCAN DFPT Raman tensors and χ⁽²⁾ with their ground state (28 atoms, 4×4×4 k-mesh, further k-points of its own for the field's response): 3.9 min on 16 vCPUs (AMD EPYC).", "r²SCAN DFPT Γ-point phonons, permittivity and Born charges with their ground state (28 atoms, 48 k-points, further k-points of its own for the field's response): 3.0 min on 16 vCPUs (AMD EPYC).", "Together these used 1.8 vCPU-hours."]}}